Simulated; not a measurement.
{"formula": "La3YNi2", "space_group": "C2/m", "property": "orbital make-up of the electronic states", "method": {"name": "r²SCAN, with Löwdin's projections of the states", "program": "our DFT code", "known_error": "In our tests on 61 crystals, our DFT code and VASP agreed within 0.05 eV on a centre and 1 point on a share nine times in ten, but another choice of orbitals often changes a share by 10 to 60% of itself, and typically moves a centre by 0.1 eV, or by 0.3 for an early metal's d and 0.7 for a metal's p."}, "notes": ["Our DFT code projects the states on free atoms' orbitals, made orthogonal by Löwdin's method, and our own script averages over energy, so counts and shares are approximate.", "A shell's centre is the mean energy of the middle 80% of its filled states, over all its element's atoms, and its marks are the means around their 10% and 90% points. Its count includes its share of the bonds, so a formally empty shell has one too.", "Energies are from the Fermi level, and states are counted down to −12 eV, or −17 for La 5d and Y 4d. A shell may have gaps between its marks, so its centre is a mean and needn't be a level. Weight in a distant band can pull a mark far out, and the centre too.", "Densities of states are of both spins, and are converged to about 5%, except beside narrow peaks and in dips. Those at the Fermi level are averaged over about 0.1 eV, so beside a steep edge they take in its tail.", "The rest of the states lies in shells that aren't named, such as most elements' outer s, or in no orbital, as between the atoms. Most metals' empty p shells aren't projected on, so their neighbours' counts and shares take in part of that weight.", "The d shells of La and Y are wide enough to take in part of the neighbours' states, so their weight in the filled states and at the Fermi level can be too high.", "The f shell of La is empty in the free atom, so its count is mixed in from other states, and its weight in the filled states and at the Fermi level depends much on the projection."], "caution": "The crystal's structure or ground state is in some doubt; see the notes after the results.", "values": {"filled_shells": {"La 5d": {"electrons_per_atom": 2.4, "centre_eV": -1.41, "lower_mark_eV": -3.1, "upper_mark_eV": -0.2}, "La 4f": {"electrons_per_atom": 0.2, "centre_eV": -1.33, "lower_mark_eV": -2.7, "upper_mark_eV": -0.2}, "Y 4d": {"electrons_per_atom": 1.9, "centre_eV": -1.4, "lower_mark_eV": -3.1, "upper_mark_eV": -0.2}, "Ni 3d": {"electrons_per_atom": 8.8, "centre_eV": -2.05, "lower_mark_eV": -2.7, "upper_mark_eV": -1.3}}, "states_at_the_fermi_level_per_eV_per_atom": 0.89, "mean_states_per_eV_per_atom_in_ranges_from_the_fermi_level": {"−1.5 to 0 eV": 1.03, "−0.3 to 0 eV": 1.05, "0 to 0.3 eV": 0.97, "0 to 1.5 eV": 1.21}, "shares_at_the_fermi_level_percent": {"La 5d": 56, "Y 4d": 14, "Ni 3d": 9, "La 4f": 5, "the rest": 16}, "states_at_the_fermi_level_per_eV_per_atom_of_its_element": {"La 5d": 1.0, "La 4f": 0.087, "Y 4d": 0.74, "Ni 3d": 0.25}}, "structure": {"cell": {"a": 16.721, "b": 4.059, "c": 12.078, "beta": 125.42}, "sites": [["La", "4i", 0.0863, 0, 0.4561], ["La", "4i", 0.092, 0, 0.94], ["La", "4i", 0.3451, 0, 0.7433], ["Y", "4i", 0.3385, 0, 0.2441], ["Ni", "4i", 0.2661, 0, 0.4375], ["Ni", "4i", 0.2669, 0, 0.9488]], "relaxed_in": "r²SCAN", "starting_structure": "a calculated one from the Alexandria database"}, "ground_state": {"method": "r²SCAN", "program": "our DFT code", "energy_above_hull_meV_per_atom": 25, "magnetic_order": "ferromagnetic", "kind_of_order_is_decided_in_this_method": false}, "notes_on_the_results": {"notes": ["Within 1.5 eV of the Fermi level the density of states, per eV and atom and averaged over about 0.1 eV, is highest (1.90) at the lower end of that range. Within 1.5 eV of the Fermi level it is lowest (0.76) at −1.20 eV.", "The remaining notes are on the crystal's structure and ground state.", "The magnetic order is undecided, since the lowest states are too close to rank with confidence. DFT often gives a metal weak moments that the real one lacks, so this one's may not be real."]}, "run_times": {"this_property": ["Our DFT code, r²SCAN single point with density of states (12 atoms, 9×9×9 k-mesh, 17×17×17 k-mesh for the density of states, spin-polarised): 13 min on 16 vCPUs (AMD EPYC)."]}}